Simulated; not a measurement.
{"formula": "Y2Mo3O12", "space_group": "Pba2", "property": "point defect", "of": {"defect": "Co on Mo's site", "site": ["Mo", "4c", 0.205, 0.5119, 0.0936]}, "method": {"name": "r²SCAN supercell at one k-point, searched from several starting structures in PBEsol, corrected for its size, and set against HSE06's band edges", "program": "VASP 6.6.1, with our DFT code for the band edges and the permittivity, and pydefect 0.10.1 for the correction", "known_error": "Twenty-nine levels of Ti to Cu, nearly all in tetrahedral semiconductors, were 0.2 eV from measured ones on average, but both in gaps of over 3.5 eV were 0.8 too high; formation energies were 0.5 eV off for Schottky and Frenkel pairs, nearly all in halides, and a like calculation of neutral oxygen vacancies was 0.8 eV off."}, "notes": ["The remaining notes are on the crystal's structure and ground state.", "A real form can lie above another if it is made at high pressure or temperature. DFT can also misrank two forms, as r²SCAN puts rutile above anatase, and hcp Co above bcc.", "In a wide-gap oxide of Ti, V, Nb, Ta, Mo or W, the gap in r²SCAN is typically 0 to 15% below the measured edge of absorption, by our tests."], "caution": "Some of these results are doubtful; see the notes after them.", "values": {"host_band_gap_eV": 5.03, "stable_charges": [1, 0, -1, -2, -3], "further_charges_may_be_stable": true, "transition_levels": [{"charges": "+1/0", "above_valence_band_eV": 1.33, "below_conduction_band_eV": 3.7}, {"charges": "0/-1", "above_valence_band_eV": 2.11, "below_conduction_band_eV": 2.93}, {"charges": "-1/-2", "above_valence_band_eV": 3.07, "below_conduction_band_eV": 1.96}, {"charges": "-2/-3", "above_valence_band_eV": 4.57, "below_conduction_band_eV": 0.46}], "formation_energy_with_fermi_level_at_valence_band_top_eV": {"+1": 3.36, "0": 4.69, "-1": 6.79, "-2": 9.86, "-3": 14.43}, "formation_energy_with_fermi_level_in_mid_gap_eV": 4.28, "growth_for_these_energies": {"favours_the_defect": "most", "chemical_potentials_from_elements_at_0_K_eV": {"Co": -1.72, "Mo": -5.4}, "in_equilibrium_with": ["O₂ gas at 1000 K and 1 bar", "solid Y₂MoO₆ from the Materials Project", "solid Co₃O₄ from the Materials Project"]}, "unpaired_electrons": {"+1": 2, "0": null, "-1": 4, "-2": 5, "-3": 4}, "capture_of_a_carrier": {"charge_before": -2, "captures": "hole", "zero_phonon_line_eV": 3.07, "relaxation_energy_eV": 1.02, "mean_phonon_energy_meV": 71, "huang_rhys_factor": 14.4, "classical_barrier_to_nonradiative_capture_eV": 1.03, "emission_peak_if_radiative_eV": 2.05, "emission_width_at_300_K_eV": 0.67}}, "structure": {"cell": {"a": 10.319, "b": 10.353, "c": 10.601}, "sites": [["Y", "4c", 0.0067, 0.1876, 0], ["Y", "4c", 0.1878, 0.5038, 0.4744], ["Mo", "4c", 0.0026, 0.7937, 0.38], ["Mo", "4c", 0.205, 0.5119, 0.0936], ["Mo", "4c", 0.2422, 0.7563, 0.7368], ["O", "4c", 0.0065, 0.3726, 0.4284], ["O", "4c", 0.0224, 0.1951, 0.2166], ["O", "4c", 0.1188, 0.1168, 0.4566], ["O", "4c", 0.1141, 0.3854, 0.0278], ["O", "4c", 0.122, 0.8291, 0.8306], ["O", "4c", 0.1279, 0.9945, 0.0476], ["O", "4c", 0.1446, 0.1807, 0.837], ["O", "4c", 0.1546, 0.665, 0.0419], ["O", "4c", 0.1589, 0.8475, 0.4185], ["O", "4c", 0.1695, 0.6421, 0.6363], ["O", "4c", 0.1823, 0.3746, 0.6427], ["O", "4c", 0.1921, 0.5105, 0.2583]], "relaxed_in": "r²SCAN", "starting_structure": "a measured one from the Crystallography Open Database"}, "ground_state": {"method": "r²SCAN", "program": "our DFT code", "energy_above_hull_meV_per_atom": 7, "magnetic_order": "none"}, "notes_on_the_results": {"notes": ["Charges from +1 to −4 were calculated, in a supercell of 68 atoms whose images lie 10.3 Å apart. There, at one mean-value k-point, away from Γ, VASP relaxed 31 defect structures with PBEsol, and then, with r²SCAN, the best at each charge that the defect held. A relaxation stops, often at its first step in the second functional, once it is predicted to gain under 4 meV more in the first or 8 meV in the second, and that gain is counted. One that runs out of steps may have up to 50 meV left. The size correction (after Kumagai and Oba) uses a static permittivity of 8.2 to 8.4 by axis. Of three sites it is on the one that is lowest at a charge of −3, by 0.10 and 1.01 eV in PBEsol. Its other charges were started only there, and on another site its levels may differ.", "Aligned by the mean electrostatic potential, HSE06's valence-band top lies 0.70 eV below r²SCAN's, and its conduction-band bottom 0.36 eV above r²SCAN's, whose gap is 3.97 eV with the supercell's settings. Unless it is said below, a deep level stays put while those edges move, so its depth changes by that edge's shift.", "At a charge of −3, with four unpaired electrons and 76% of the atoms' spin on one Co, it has 4 O at 1.80 to 1.97 Å, where Mo had 4 O at 1.75 to 1.80 Å. At a charge of −2, with five unpaired electrons and 66% of the atoms' spin on one Co, it has 4 O at 1.77 to 1.88 Å, where Mo had 4 O at 1.75 to 1.80 Å. At a charge of −1, with four unpaired electrons and 64% of the atoms' spin on one Co, it has 4 O at 1.70 to 1.82 Å, where Mo had 4 O at 1.75 to 1.80 Å. At a charge of 0, with one unpaired electron and 92% of the atoms' spin on one Co and two O, it has 4 O at 1.64 to 1.72 Å, where Mo had 4 O at 1.75 to 1.80 Å. At a charge of +1, with two unpaired electrons and 62% of the atoms' spin on one Co and one O, it has 4 O at 1.62 to 1.67 Å, where Mo had 4 O at 1.75 to 1.80 Å.", "At a charge of −2 the defect can capture a hole from the valence-band top, which frees 3.07 eV. The atoms then move, by 3.6 amu^½ Å in mass-weighted distance, and give 1.02 eV to phonons, so the emission peaks at 2.05 eV. Of that relaxation, 0.30 eV is the correction for the cell's size, mostly for the ions' polarisation beyond it. The motion and its forces are only those within the cell. By the forces that set off that motion, the phonons' mean energy is 71 meV, and so the Huang–Rhys factor is 14. That makes the band 0.63 eV wide at half its height in the cold, and 0.67 eV at 300 K. The two states' parabolas cross 1.0 eV up, which is the classical barrier to capture without light. Any error in HSE06's gap passes into these energies. Stiff modes rule the phonons' mean energy, so the Huang–Rhys factor is a lower bound. This isn't the light of a transition within Co's own d or f shells, which wasn't calculated. The hole is taken from its band's edge, though by this method it first traps itself in this crystal, by 0.66 eV, which would lower the zero-phonon line by as much. In our tests in GaN, this method's emission peaks were 0.15 to 0.9 eV too low.", "At a charge of +1 at least one starting structure didn't settle, or rearranged the whole cell, and is left out. Where Co has a partly filled d or f shell, its levels are less sure, since r²SCAN misplaces such a shell. The spin isn't settled, since with three unpaired electrons the charge of 0 lies only about 0.01 eV higher than with one. At a charge of −4 a state with five unpaired electrons lay lowest in PBEsol, but had some of its charge in a band. So the one that was kept, with three unpaired electrons, may be an excited state, and that charge more stable than it seems.", "These numbers aren't settled, and are only for information. With the Fermi level at the valence-band top, the formation energy came out at 20.43 eV at a charge of −4.", "O₂ is taken as no richer than at 1000 K and 1 bar, and all else is at 0 K. With the Fermi level less than 0.22 eV below the conduction-band bottom its energy is below zero, so it would form until it had pushed the Fermi level back.", "The size correction reaches 1.8 eV, so the energy at a charge of −3 is less sure. By this method, the last electron at a charge of −3 is bound hardly more deeply, if at all, than one that traps itself in the perfect crystal, which gains 0.75 eV with its self-interaction avoided. So it may belong or pass to the host, and that charge may not be stable. Only the nearest neighbours are listed, so longer bonds may be left out. In such a compound of Mo, HSE06's gap may be too wide as well as too narrow, and the levels' depths err with it. The edges' error also passes into the formation energies of charged states, and of those with a shallow or localised carrier.", "The remaining notes are on the crystal's structure and ground state.", "The crystal lies 7 meV per atom above another structure of this formula, one built by analogy with a form of Sm₂Mo₃O₁₂, in space group C2/c."]}, "run_times": {"this_property": ["Our DFT code, r²SCAN single point (68 atoms, 3×3×3 k-mesh): 26 s on 16 vCPUs (AMD EPYC).", "Our DFT code, HSE06 single point with band energies (68 atoms, 4 k-points, bands at 2 k-points): 5.6 min on 32 vCPUs (AMD EPYC).", "Our DFT code, r²SCAN single point with band energies (68 atoms, 3×3×3 k-mesh, bands at 4 k-points): 28 s on 16 vCPUs (AMD EPYC).", "Our DFT code, r²SCAN DFPT Γ-point phonons, permittivity and Born charges with their ground state (68 atoms, 3×3×3 k-mesh, further k-points of its own for the field's response): 20 min on 16 vCPUs (AMD EPYC).", "pydefect, finite-size charge corrections, 35 runs: 2 to 4 s each on 4 vCPUs, summing to 88 s.", "Its runs, timed or not, include those on the perfect crystal, and any on an element, but not those behind its hull of competing phases."]}}